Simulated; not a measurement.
{"formula": "NaLiCO3", "space_group": "P-6", "property": "spin–orbit splittings at the band edges", "method": {"name": "r²SCAN with spin–orbit coupling", "program": "dft", "known_error": "In our tests on 11 semiconductors with no atom heavier than tellurium, r²SCAN's split-off energies were typically 5% under the measured ones (in Carrier and Wei, arXiv:cond-mat/0403409), while its gaps are usually too narrow, and its spin splittings have had only one test against measurement (Sakano et al., arXiv:1205.3005)."}, "notes": ["The bands, and so the gap, were made self-consistent with spin–orbit coupling, with no atom moved.", "The remaining notes are on the crystal's structure and ground state.", "The gap in r²SCAN is typically 20 to 30% too narrow, by our tests."], "values": {"r²SCAN_gap_without_the_coupling_eV": 5.27, "r²SCAN_gap_with_the_coupling_eV": 5.27, "valence_top_at": "A", "conduction_bottom_at": "Γ", "valence_spin_splitting_meV": 0, "valence_spin_splitting_coefficient_α_eV_Å": "under 0.05", "conduction_spin_splitting_meV": 0, "conduction_spin_splitting_coefficient_α_eV_Å": "under 0.05"}, "structure": {"cell": {"a": 14.302, "c": 3.28}, "sites": [["Na", "3j", 0.077, 0.2175, 0], ["Na", "3j", 0.1077, 0.5358, 0], ["Na", "3j", 0.4526, 0.2127, 0], ["Li", "3k", 0.2093, 0.7685, 0.5], ["Li", "3k", 0.2275, 0.1413, 0.5], ["Li", "3k", 0.5126, 0.414, 0.5], ["C", "1b", 0, 0, 0.5], ["C", "1d", "1/3", "2/3", 0.5], ["C", "1f", "2/3", "1/3", 0.5], ["C", "3j", 0.0151, 0.6804, 0], ["C", "3k", 0.3421, 0.0119, 0.5], ["O", "3j", 0.1165, 0.7107, 0], ["O", "3j", 0.2493, 0.233, 0], ["O", "3j", 0.4213, 0.3659, 0], ["O", "3k", 0.0813, 0.3376, 0.5], ["O", "3k", 0.0938, 0.0081, 0.5], ["O", "3k", 0.2403, 0.5799, 0.5], ["O", "3k", 0.3351, 0.0983, 0.5], ["O", "3k", 0.4355, 0.019, 0.5], ["O", "3k", 0.5722, 0.3232, 0.5]], "relaxed_in": "r²SCAN", "starting_structure": "a calculated one from the Materials Project"}, "ground_state": {"method": "r²SCAN", "program": "dft", "energy_above_hull_meV_per_atom": 0, "magnetic_order": "none"}, "notes_on_the_results": {"notes": ["Without the coupling, neither edge is a threefold level that lies clear of the other bands, so no split-off energy is given.", "Spins at the valence edge: the band's two branches lie within 1 meV of each other. Near A they have no splitting that is linear in k, or one with a coefficient under 0.05 eV Å.", "Spins at the conduction edge: the band's two branches lie within 1 meV of each other. Near Γ they have no splitting that is linear in k, or one with a coefficient under 0.05 eV Å."]}, "run_times": {"this_property": ["r²SCAN+SOC single point with band energies (54 atoms, 28 k-points, with a search for the band edges over many further k-points): 2.3 min on 16 vCPUs (AMD EPYC)."]}}